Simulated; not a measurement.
{"formula": "Mg2Al2Se5", "space_group": "P-3m1", "property": "point defect", "of": {"defect": "Sc on Mg's site"}, "method": {"name": "r²SCAN+rVV10 supercell at one k-point, searched from several starting structures in PBEsol, corrected for its size, and set against HSE06's band edges", "program": "VASP 6.6.1, with our DFT code for the band edges and the permittivity, and pydefect 0.10.1 for the correction"}, "notes": ["Charges from +1 to −1 were calculated, in a supercell of 63 atoms whose images lie 10.2 Å apart. There, at one mean-value k-point, away from Γ, VASP relaxed eleven defect structures with PBEsol, and then, with r²SCAN+rVV10, the best at each charge that the defect held. A relaxation stops, often at its first step in the second functional, once it is predicted to gain under 4 meV more in the first or 8 meV in the second, and that gain is counted. One that runs out of steps may have up to 50 meV left. The size correction (after Kumagai and Oba) uses a static permittivity of 7.3 to 10.5 by axis.", "Only the nearest neighbours are listed, so longer bonds may be left out.", "The remaining notes are on the crystal's structure and ground state.", "The gap in r²SCAN+rVV10 is typically 20 to 30% too narrow, by our tests."], "caution": "Some of these results are doubtful; see the notes after them.", "values": {"host_band_gap_eV": 2.13, "stable_charges": null, "transition_levels": [{"charges": "+1/0", "above_valence_band_eV": null, "below_conduction_band_eV": null}], "formation_energy_with_fermi_level_at_valence_band_top_eV": {"+1": -1.6, "0": null}, "formation_energy_with_fermi_level_in_mid_gap_eV": -0.54, "growth_for_these_energies": {"favours_the_defect": "most", "chemical_potentials_from_elements_at_0_K_eV": {"Sc": -2.38, "Mg": -1.24}, "in_equilibrium_with": ["the phases into which the crystal would decompose, in its place", "elemental Al", "solid MgSe from the Materials Project", "solid MgAl₂Se₄ (structure by analogy)", "solid Sc₂Se₃ from the Materials Project"]}}, "structure": {"cell": {"a": 3.873, "c": 16.034}, "sites": [["Mg", "2d", "1/3", "2/3", 0.099], ["Al", "2d", "1/3", "2/3", 0.67], ["Se", "1a", 0, 0, 0], ["Se", "2d", "1/3", "2/3", 0.3956], ["Se", "2d", "1/3", "2/3", 0.8126]], "relaxed_in": "r²SCAN+rVV10", "starting_structure": "a calculated one from the Materials Project"}, "ground_state": {"method": "r²SCAN+rVV10", "program": "our DFT code", "energy_above_hull_meV_per_atom": 17, "magnetic_order": "none"}, "notes_on_the_results": {"notes": ["Aligned by the mean electrostatic potential, HSE06's valence-band top lies 0.30 eV below r²SCAN+rVV10's, and its conduction-band bottom 0.02 eV above r²SCAN+rVV10's, whose gap is 1.81 eV with the supercell's settings. Unless it is said below, a deep level stays put while those edges move, so its depth changes by that edge's shift.", "The level (+1/0) isn't settled: at a charge of 0, the search for a trapped electron found only one that has at most a quarter of its orbital on any one atom, and whose depth this method can't give. Whatever that state's energy, the charges +1 and −1 cross 2.02 eV above the valence-band top and 0.12 eV below the conduction-band bottom, so the donor level is at least that deep.", "At a charge of +1, it has 6 Se at 2.68 Å, where Mg had 6 Se at 2.65 to 2.74 Å. At a charge of −1, it has 6 Se at 2.64 to 2.76 Å, where Mg had 6 Se at 2.65 to 2.74 Å.", "These energies put the crystal 17 meV per atom above its competing phases of other formulas, which is within the functional's error, so it is taken as level with them, which narrows the chemical potentials' range or fixes them.", "Where Sc has a partly filled d or f shell, its levels are less sure, since r²SCAN misplaces such a shell. At a charge of −1 the extra electrons spread widely from each of the search's usual starting structures that settled in PBEsol, whose conduction band lies too low. So four distorted starting structures were relaxed again at a k-point where that band lies 0.25 eV higher. The lowest structure that kept those electrons localised was relaxed in r²SCAN+rVV10 at the usual k-point, and kept them there too.", "These further numbers aren't settled. At a charge of 0 the search for a trapped electron found one that is bound by 0.10 eV, but only 18% of it lies on its leading atom. The distortion that traps the electron costs 0.99 eV, so that its light would peak at 1.05 eV.", "Whether a charge more negative than 0 is stable isn't known, since that turns on an energy that this method can't give.", "These numbers aren't settled, and are only for information. The charges that came out stable are +1 and −1. With the Fermi level at the valence-band top, the formation energy came out at 0.49 eV or less at a charge of 0 and 2.43 eV at −1. A bound isn't a run's energy, but that of the next charge with a weakly bound carrier added. Counted from the valence-band top, the runs put the level (+1/−1) at 2.02 eV.", "With the Fermi level less than 1.60 eV above the valence-band top its energy is below zero, so it would form until it had pushed the Fermi level back."], "on_the_method": {"known_error": "Twenty donors' levels were 0.15 eV from measured ones on average, but the seven deeper than 0.1 eV were 0.4 off and the worst 1.4; formation energies were 0.5 eV off for Schottky and Frenkel pairs, nearly all in halides, and a like calculation of neutral oxygen vacancies was 0.8 eV off."}}, "run_times": {"this_property": ["Our DFT code, r²SCAN single point, 2 runs (9 atoms): 9 s (72 k-points) and 9 s (225 k-points) on 4 vCPUs (AMD EPYC).", "Our DFT code, r²SCAN single point with band energies, 2 runs (9 atoms, 72 k-points): 9 s (bands at 3 k-points) and 12 s (bands at 55 k-points) on 4 vCPUs (AMD EPYC).", "Our DFT code, HSE06 single point with band energies (9 atoms, 72 k-points, bands at 1 k-point): 37 s on 16 vCPUs (AMD EPYC).", "Our DFT code, r²SCAN single point with band energies (9 atoms, 144 k-points, bands at 4 k-points): 7 s on 4 vCPUs (AMD EPYC).", "Our DFT code, r²SCAN DFPT Γ-point phonons, permittivity and Born charges with their ground state (9 atoms, 98 k-points, 300-point k-mesh for the density and further k-points of its own for the field's response): 44 s on 16 vCPUs (AMD EPYC).", "pydefect, finite-size charge corrections, 17 runs: 3 to 5 s each on 4 vCPUs (AMD EPYC), summing to 62 s.", "Its runs, timed or not, include those on the perfect crystal, and any on an element, but not those behind its hull of competing phases."]}}